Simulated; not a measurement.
{"formula": "CaH4As2O8", "space_group": "P-1", "property": "electronic permittivity and Born charges", "method": {"name": "HSE06 perturbation theory, with the ions held, on the structure from r²SCAN", "program": "dft", "known_error": "In our tests of HSE06 on 19 crystals without moments, the electronic permittivity was typically 2% from the measured one, and at worst 35% too low, but no tested crystal was molecular or hydrogen-bonded."}, "notes": ["The indices and the reflectance, at normal incidence, hold well below the gap and above the vibrations, and the polarisability is by Clausius and Mossotti's relation. A single permittivity is a mean over directions, and the single index and the reflectance follow from the mean electronic permittivity. The principal indices are listed lowest first, and the birefringence is their spread.", "Tensors have x along a and y in the plane of a and b, and a Born tensor is that of the atom at its site's listed position, with a row for each direction of the field. An element's sites are numbered in the structure's order.", "The remaining notes are on the crystal's structure and ground state.", "The gap in r²SCAN is typically 20 to 30% too narrow, by our tests."], "caution": "Some of these results are doubtful; see the notes after them.", "structure": {"cell": {"a": 5.724, "b": 7.681, "c": 8.545, "alpha": 110.28, "beta": 109.77, "gamma": 92.68}, "sites": [["Ca", "2i", 0.1866, 0.8116, 0.4163], ["H", "1a", 0, 0, 0], ["H", "1h", 0.5, 0.5, 0.5], ["H", "2i", 0.1401, 0.6056, 0.7614], ["H", "2i", 0.2243, 0.4841, 0.0085], ["H", "2i", 0.4227, 0.1766, 0.0691], ["As", "2i", 0.1704, 0.2326, 0.3135], ["As", "2i", 0.4851, 0.239, 0.8427], ["O", "2i", 0.0251, 0.0924, 0.3759], ["O", "2i", 0.0327, 0.4331, 0.3284], ["O", "2i", 0.1607, 0.1361, 0.1012], ["O", "2i", 0.2201, 0.3248, 0.8131], ["O", "2i", 0.2616, 0.5987, 0.1206], ["O", "2i", 0.4237, 0.7908, 0.9539], ["O", "2i", 0.4714, 0.3325, 0.4564], ["O", "2i", 0.497, 0.9405, 0.3267]], "relaxed_in": "r²SCAN", "starting_structure": "a measured one from the Crystallography Open Database"}, "values": {"electronic_permittivity": 2.66, "refractive_index": 1.63, "principal_refractive_indices": [1.599, 1.633, 1.659], "birefringence": 0.06, "reflectance_below_the_gap": 0.057, "electronic_polarisability_Å3_per_formula_unit": 13.9, "electronic_permittivity_tensor": [[2.66, 0.02, -0.02], [0.02, 2.63, 0.09], [-0.02, 0.09, 2.69]], "born_charges_e": [{"site": "Ca", "mean": 2.56, "tensor": [[2.72, -0.02, -0.03], [0.01, 2.4, 0.01], [0.1, 0, 2.56]]}, {"site": "H1", "mean": 1.11, "tensor": [[0.57, 0.41, 0.56], [0.55, 1.07, 0.88], [1.1, 1.34, 1.69]]}, {"site": "H2", "mean": 1.11, "tensor": [[0.22, 0.71, 0.18], [0.07, 2.49, 0.7], [0.02, 1.25, 0.62]]}, {"site": "H3", "mean": 0.58, "tensor": [[0.63, 0.02, 0.32], [-0.1, 0.42, -0.11], [0.26, 0.07, 0.68]]}, {"site": "H4", "mean": 0.73, "tensor": [[0.45, -0.12, -0.19], [-0.21, 0.69, 0.63], [-0.22, 0.39, 1.05]]}, {"site": "H5", "mean": 0.72, "tensor": [[1.32, 0.31, -0.24], [0.47, 0.52, -0.09], [-0.6, -0.2, 0.33]]}, {"site": "As1", "mean": 3.44, "tensor": [[3.3, -0.09, 0.01], [-0.02, 3.44, 0.13], [0.02, -0.05, 3.59]]}, {"site": "As2", "mean": 3.22, "tensor": [[3.2, -0.1, -0.15], [-0.05, 3.11, 0.09], [-0.14, 0.15, 3.35]]}, {"site": "O1", "mean": -1.62, "tensor": [[-1.61, -0.3, 0.32], [-0.36, -1.85, 0.28], [0.26, 0.26, -1.4]]}, {"site": "O2", "mean": -1.32, "tensor": [[-1.31, 0.39, -0.18], [0.42, -1.6, 0.03], [-0.19, -0.02, -1.04]]}, {"site": "O3", "mean": -1.73, "tensor": [[-1.54, -0.27, 0.07], [-0.38, -1.33, -0.51], [0, -0.59, -2.33]]}, {"site": "O4", "mean": -1.61, "tensor": [[-1.87, 0.35, -0.18], [0.42, -1.38, -0.25], [-0.11, -0.18, -1.58]]}, {"site": "O5", "mean": -1.38, "tensor": [[-1.29, -0.21, 0.06], [-0.28, -1.41, -0.57], [-0.01, -0.5, -1.42]]}, {"site": "O6", "mean": -1.4, "tensor": [[-1.43, -0.25, 0.09], [-0.28, -1.18, 0.43], [0.28, 0.36, -1.59]]}, {"site": "O7", "mean": -1.74, "tensor": [[-1.46, -0.35, -0.53], [-0.13, -2.19, -0.44], [-0.51, -0.65, -1.58]]}, {"site": "O8", "mean": -1.56, "tensor": [[-1.5, 0.08, 0.26], [0.17, -1.42, -0.42], [0.3, -0.34, -1.77]]}]}, "ground_state": {"method": "r²SCAN", "program": "dft", "energy_above_hull_meV_per_atom": 23, "magnetic_order": "none"}, "notes_on_the_results": {"notes": ["The structure's stability wasn't tested in HSE06. In r²SCAN a vibration at Γ is imaginary, at 628i cm⁻¹."]}, "run_times": {"this_property": ["HSE06 single point (30 atoms, 12 k-points): 30 s on 16 vCPUs (Intel Xeon).", "HSE06 DFPT permittivity and Born charges with their ground state (30 atoms, 12 k-points, further k-points of its own for the field's response): 2.0 min on 16 vCPUs (Intel Xeon).", "Together these used 40 vCPU-minutes."]}}